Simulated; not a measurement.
{"formula": "ScFeRhIr", "space_group": "F-43m", "property": "orbital make-up of the electronic states", "method": {"name": "r²SCAN, with Löwdin's projections of the states", "program": "our DFT code", "known_error": "In our tests on 61 crystals, our DFT code and VASP agreed within 0.05 eV on a centre and 1 point on a share nine times in ten, but another choice of orbitals often changes a share by 10 to 60% of itself, and typically moves a centre by 0.1 eV, or by 0.3 for an early metal's d and 0.7 for a metal's p."}, "notes": ["Our DFT code projects the states on free atoms' orbitals, made orthogonal by Löwdin's method, and our own script averages over energy, so counts and shares are approximate.", "A shell's centre is the mean energy of the middle 80% of its filled states, over all its element's atoms, and its marks are the means around their 10% and 90% points. Its count includes its share of the bonds, so a formally empty shell has one too.", "Energies are from the Fermi level, and states are counted down to −12 eV, or −17 for Sc 3d. A shell may have gaps between its marks, so its centre is a mean and needn't be a level. Weight in a distant band can pull a mark far out, and the centre too.", "Densities of states are of both spins, and are converged to about 5%, except beside narrow peaks and in dips. Those at the Fermi level are averaged over about 0.1 eV, so beside a steep edge they take in its tail.", "The rest of the states lies in shells that aren't named, such as most elements' outer s, or in no orbital, as between the atoms. Most metals' empty p shells aren't projected on, so their neighbours' counts and shares take in part of that weight.", "The d shell of Sc is wide enough to take in part of the neighbours' states, so its weight in the filled states and at the Fermi level can be too high.", "These states are calculated without spin–orbit coupling, which would split Ir 5d.", "The remaining notes are on the crystal's structure and ground state.", "r²SCAN puts the magnetic metals Cr, Fe and Co too low in energy beside many of their compounds, so one that has been made can seem unstable, most of all where that element is among its competing phases.", "The magnetic orders were compared without spin–orbit coupling, which is strong on Rh, and can change which is lowest.", "r²SCAN can give a metal moments that are too large, or that the real one lacks, and can choose the wrong order."], "structure": {"cell": {"a": 6.21}, "sites": [["Sc", "4a", 0, 0, 0], ["Fe", "4b", 0.5, 0.5, 0.5], ["Rh", "4c", 0.25, 0.25, 0.25], ["Ir", "4d", 0.75, 0.75, 0.75]], "relaxed_in": "r²SCAN", "starting_structure": "a calculated one from the Alexandria database"}, "values": {"filled_shells": {"Sc 3d": {"electrons_per_atom": 1.9, "centre_eV": -3.22, "lower_mark_eV": -5.5, "upper_mark_eV": -1.0}, "Fe 3d": {"electrons_per_atom": 6.3, "centre_eV": -4.37, "lower_mark_eV": -5.7, "upper_mark_eV": -1.9}, "Rh 4d": {"electrons_per_atom": 8.4, "centre_eV": -3.14, "lower_mark_eV": -5.1, "upper_mark_eV": -1.7}, "Ir 5d": {"electrons_per_atom": 8.1, "centre_eV": -3.27, "lower_mark_eV": -5.2, "upper_mark_eV": -1.7}}, "states_at_the_fermi_level_per_eV_per_atom": 0.36, "mean_states_per_eV_per_atom_in_ranges_from_the_fermi_level": {"−1.5 to 0 eV": 0.39, "−0.3 to 0 eV": 0.23, "0 to 0.3 eV": 0.71, "0 to 1.5 eV": 1.08}, "shares_at_the_fermi_level_percent": {"Fe 3d": 43, "Rh 4d": 20, "Sc 3d": 16, "Ir 5d": 6, "the rest": 16}, "states_at_the_fermi_level_per_eV_per_atom_of_its_element": {"Sc 3d": 0.23, "Fe 3d": 0.61, "Rh 4d": 0.28, "Ir 5d": 0.082}}, "ground_state": {"method": "r²SCAN", "program": "our DFT code", "energy_above_hull_meV_per_atom": 76, "magnetic_order": "ferromagnetic"}, "notes_on_the_results": {"notes": ["Within 1.5 eV of the Fermi level the density of states, per eV and atom and averaged over about 0.1 eV, is highest (2.07) at +0.45 eV. It stays above half of that from +0.23 to +0.97 eV. Within 1.5 eV of the Fermi level it is lowest (0.16) at −0.35 eV."]}, "run_times": {"this_property": ["Our DFT code, r²SCAN single point with density of states (4 atoms, 10×10×10 k-mesh, 18×18×18 k-mesh for the density of states, spin-polarised): 58 s on 4 vCPUs (Intel Xeon)."]}}